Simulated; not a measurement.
{"material": "amorphous Ni₃₈Co₃₀Fe₂₀B₁₂", "nominal_atomic_percent": {"B": 12.0, "Co": 30.0, "Fe": 20.0, "Ni": 38.0}, "how_its_cells_were_made": "The learned potential PET-OMat-S 1.0 cooled 4 melts of about 100 atoms (starting temperature 2700 to 3000 K) at 74 to 82 K/ps, with its pressure corrected to DFT's, to 45% of their starting temperature, and then to 300 K in a few ps. VASP, in r²SCAN at one k-point, with collinear spin from a ferromagnetic start, then relaxed each glass's atoms and volume at 0 K. So fast a quench leaves more disorder than a real glass has, and the composition may really crystallise or unmix.", "cell": "Number 1 of 4. One cell's values scatter about the glass's.", "atoms_in_the_cell": {"B": 12, "Co": 30, "Fe": 20, "Ni": 38}, "structure": {"method": "A learned potential's quench, relaxed in r²SCAN by VASP.", "cubic_cell_side_angstrom": 10.144, "positions_angstrom": {"B": [[3.02, 3.3, 7.3], [1.14, 3.46, 7.33], [5.58, 0.43, 8.67], [9.22, 6.25, 1.41], [5.81, 5.96, 5.47], [7.92, 6.79, 0.4], [7.42, 1.56, 1.43], [5.55, 2.72, 3.75], [9.14, 7.07, 7.17], [7.79, 3.31, 5.44], [6.76, 0.39, 5.68], [1.74, 6.48, 8.49]], "Co": [[3.55, 0.09, 8.46], [9.73, 1.31, 3.86], [9.88, 9.68, 5.67], [0.69, 1.84, 6.1], [1.08, 7.51, 6.77], [2.72, 5.45, 7.04], [10.05, 6.36, 9.44], [1.25, 3.25, 3.12], [5.23, 1.74, 2.03], [8.42, 1.42, 5.71], [7.17, 6.79, 4.15], [1.49, 8.87, 1.66], [9.24, 7.53, 5.1], [6.78, 5.89, 1.97], [4.85, 6.08, 3.73], [3.41, 8.14, 7.19], [7.81, 9.33, 6.93], [8.93, 0.29, 1.57], [3.17, 1.48, 6.28], [9.25, 2.76, 2.0], [7.85, 7.76, 8.8], [7.37, 1.69, 3.58], [4.41, 4.23, 5.62], [9.87, 9.19, 3.28], [9.74, 3.47, 4.74], [6.62, 4.42, 4.22], [8.28, 5.47, 8.15], [2.06, 4.43, 9.06], [9.51, 0.92, 7.83], [9.79, 8.82, 8.17]], "Fe": [[7.13, 1.44, 7.69], [5.97, 2.29, 5.65], [6.51, 4.43, 6.79], [8.71, 2.09, 9.83], [6.95, 3.47, 2.08], [1.14, 2.56, 0.46], [8.11, 7.92, 2.38], [9.63, 8.33, 0.51], [1.88, 6.63, 0.8], [5.32, 0.39, 4.16], [3.16, 6.73, 5.19], [3.67, 8.42, 0.6], [0.3, 5.32, 7.13], [4.48, 6.23, 1.37], [4.48, 4.41, 8.5], [8.26, 4.66, 0.41], [7.55, 9.94, 9.69], [1.7, 9.9, 6.98], [2.97, 4.33, 1.0], [5.4, 8.22, 2.94]], "Ni": [[0.34, 0.29, 9.87], [6.2, 6.01, 9.4], [3.63, 2.22, 4.16], [5.02, 0.0, 0.39], [5.44, 8.46, 8.56], [5.15, 10.1, 6.7], [7.61, 9.33, 4.36], [7.2, 7.02, 6.61], [3.49, 9.28, 5.03], [6.21, 1.91, 10.01], [6.95, 3.65, 8.85], [3.62, 6.58, 9.2], [0.49, 4.75, 1.28], [2.42, 5.39, 3.08], [2.96, 2.18, 1.94], [8.87, 5.09, 3.1], [4.47, 4.03, 2.81], [8.89, 3.25, 7.16], [5.0, 6.38, 7.22], [9.99, 3.87, 9.11], [6.26, 7.99, 0.64], [0.75, 5.78, 4.79], [6.69, 9.94, 2.09], [2.01, 3.76, 5.43], [1.78, 0.55, 4.33], [3.72, 2.43, 9.87], [5.47, 8.07, 5.38], [1.77, 8.4, 9.16], [3.08, 7.67, 2.89], [2.56, 0.43, 0.34], [1.0, 0.93, 2.11], [0.39, 6.93, 2.72], [8.51, 5.27, 5.59], [1.42, 8.26, 4.55], [5.37, 4.14, 0.55], [4.82, 2.22, 7.8], [3.54, 10.05, 2.58], [1.79, 1.88, 8.37]]}}, "density": {"method": "The volume that VASP's r²SCAN gave after the learned potential's quench.", "known_error": "Against 31 measured amorphous metals it was 3% high on average, and its root-mean-square error in a change was 9%.", "g_per_cm3": 8.34}}